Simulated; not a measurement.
{"material": "amorphous SiO₂/largely crystalline HfO₂ with an oxide layer of 75% Na and 25% In", "family": "dipole layers between amorphous silica and largely crystalline hafnia", "design": {"dopant": "In", "codopant": "Na", "share": 75}, "added_cations_1e14_per_cm2": {"In": 1.81, "Na": 5.44}, "method": "Learned potentials made this structure. NEP89 quenched the two films, and PET-MAD relaxed them, and then, with every mass set to 25 u, melted the middle of the stack at 5000 K, held it at 3200 K for 4.5 ps, cooled it to 1400 K in 9 ps and then to 100 K, and relaxed it. r²SCAN at 500 eV (PAW, Γ point, dipole correction) then relaxed it for up to 12 steps, towards 0.12 eV/Å. Atoms tagged 0 stayed where the potentials put them, and those tagged 2 moved as one body. The undoped stacks' and crystalline oxides' values were calculated beforehand in the DFT code, with the same PAW files. A threshold shift is the vacuum step of a blank, which is the same stack with a layer of HfO₂, less this stack's.", "check_against_measurements": "This method missed its check: for six elements, differences between mean shifts were 0.32 V off, where 0.25 was allowed and predicting no change gives 0.44. That supports a large change's direction, and not its size. The other quantities are unchecked. No measured shift was compared for In. No measured shift was compared for Na.", "limits": "There is no silicon channel, gate metal or fixed charge, and the layer was put at the interface by hand. The potentials have no explicit long-range electrostatics. PET-MAD's energies favour large dipoles more than r²SCAN's do, so it probably exaggerates differences between layers. The slab's free faces can set its gap. The melt's height is fixed by an assumed volume for each oxide, which the added thickness mostly repeats.", "note": "This is one small glass. Its step scatters from glass to glass by 0.6 to 1.2 V, depending on the layer, so only the mean of many is a prediction. A state's shares are as the DFT code divides it among the atoms, and another division would give other shares.", "zero_of_the_shifts": "The blank only adds HfO₂ to HfO₂, which should shift nothing, yet its vacuum step lies 0.26 ± 0.05 V from that of the stack with no layer, for an unknown cause. So the zero of these shifts is unsure by about that much, and those from the blank were mostly more negative than the measured ones.", "threshold_shift_of_all_cells_V": {"mean": -1.382, "standard_error": 0.087, "cells": 126, "mean_from_the_stack_with_no_layer": -1.115}, "r2SCAN": {"vacuum_step_hafnia_less_silica_eV": -2.053, "slab_gap_eV": 3.0, "highest_filled_state_shares": {"O": 0.94, "Si": 0.05, "Hf": 0.0, "Na": 0.01, "In": 0.0}, "lowest_empty_state_shares": {"O": 0.4, "Si": 0.0, "Hf": 0.59, "Na": 0.0, "In": 0.01}, "threshold_shift_V": 1.279, "largest_force_left_eV_per_angstrom": 0.059, "dopants": {"In": {"effective_coordination_number": 5.63, "oxygen_bond_angstrom": 2.144, "share_of_its_oxygens_on_Si": 0.2, "share_of_its_oxygens_on_Hf": 1.0}, "Na": {"effective_coordination_number": 3.45, "oxygen_bond_angstrom": 2.352, "share_of_its_oxygens_on_Si": 0.81, "share_of_its_oxygens_on_Hf": 0.38}}, "Si_O_Si_bridges": 40, "oxygens_on_one_Si": 16, "O_O_bonds": 0}, "structure_from_the_learned_potentials": {"cell_angstrom": [10.5, 10.5, 29.0], "elements": "O O O O O O Si O O O O Si O Si O O O O O O Si Si O O O Si O O Si Si O O Si O O O Si Si O O O Si O Si O Si O O O O O Si Si Si O O Si Si O Si O Si O Si O O O Si O O O Si O O O Hf O O O Hf Hf Hf O O O Hf Hf O O O O O O O O O O O Hf O O Hf O Hf O Hf O O Hf Hf O O Hf O O Hf Hf Hf O O O O O Hf Hf Hf O O O O O O Hf O O O Hf Hf O O Hf Hf O O O O O Na In O Na In Na Na Na O Na O", "tags": "10001101011011010100010001101011110100110100101110011000110110110010001012112222121121221212222111111221211221212112211222212111121221121112221211111111111111", "positions_angstrom": [[0.266, 6.891, 14.268], [0.661, 9.747, 8.475], [6.392, 0.08, 6.21], [7.056, 6.276, 8.1], [9.582, 6.545, 17.828], [6.466, 4.756, 10.057], [3.548, 4.322, 8.722], [1.409, 9.328, 10.941], [1.014, 5.761, 5.852], [2.499, 8.004, 9.296], [4.613, 8.956, 13.211], [2.032, 4.522, 6.151], [5.409, 6.631, 11.735], [6.632, 9.404, 10.264], [0.21, 8.219, 6.357], [8.581, 2.163, 9.779], [8.786, 9.761, 7.2], [3.846, 5.362, 9.933], [6.623, 9.384, 8.625], [3.448, 2.837, 9.369], [7.683, 5.137, 9.031], [4.572, 8.058, 11.861], [4.848, 4.446, 7.753], [6.923, 8.059, 6.275], [3.56, 4.6, 5.499], [10.446, 5.672, 9.737], [4.865, 4.092, 11.989], [0.083, 6.417, 8.264], [1.963, 9.549, 9.389], [8.781, 2.547, 8.225], [9.189, 0.988, 12.052], [3.04, 7.421, 11.858], [1.863, 7.711, 10.802], [5.063, 8.995, 10.666], [0.452, 0.403, 6.097], [0.597, 4.291, 10.002], [10.4, 6.648, 6.654], [6.131, 1.59, 6.778], [0.56, 6.804, 10.828], [3.041, 7.885, 14.988], [1.228, 3.154, 5.702], [4.384, 8.792, 14.821], [7.602, 1.926, 7.337], [0.953, 1.858, 6.663], [1.394, 4.433, 13.651], [5.069, 4.354, 6.146], [8.812, 5.722, 10.07], [7.688, 8.469, 10.96], [7.147, 2.684, 12.022], [2.431, 1.623, 7.273], [10.278, 2.245, 7.717], [9.353, 3.23, 15.92], [7.972, 1.536, 11.187], [3.51, 1.493, 8.465], [5.62, 2.829, 5.826], [5.017, 1.381, 7.931], [0.392, 5.268, 14.542], [6.1, 3.502, 12.92], [8.871, 6.285, 6.167], [5.159, 5.243, 10.884], [0.6, 9.356, 16.333], [7.275, 6.494, 6.508], [6.768, 4.822, 13.636], [6.569, 7.51, 16.418], [2.263, 4.556, 7.763], [8.531, 4.134, 8.093], [6.844, 0.465, 10.711], [10.399, 9.663, 7.03], [6.222, 5.468, 5.754], [3.064, 0.186, 9.274], [5.697, 7.885, 15.133], [7.186, 9.444, 7.089], [2.428, 4.202, 17.876], [4.115, 10.158, 23.488], [2.708, 9.587, 18.337], [0.781, 0.11, 17.889], [9.351, 2.512, 21.487], [7.611, 7.718, 23.443], [7.617, 10.161, 23.491], [5.862, 3.759, 23.071], [5.924, 2.819, 19.329], [7.614, 1.101, 21.966], [1.023, 5.461, 16.076], [7.531, 1.321, 19.834], [4.112, 2.466, 23.438], [1.327, 7.585, 15.848], [4.117, 6.346, 21.965], [9.364, 10.482, 21.677], [5.511, 7.066, 17.638], [4.111, 4.909, 23.496], [0.455, 9.094, 19.201], [2.357, 2.505, 21.486], [0.617, 4.905, 23.501], [9.359, 7.759, 21.485], [5.866, 10.483, 21.674], [4.206, 3.967, 19.525], [5.971, 4.311, 17.782], [9.504, 4.466, 14.836], [2.431, 2.752, 19.361], [7.49, 6.558, 19.748], [7.807, 3.744, 19.483], [5.866, 9.011, 23.063], [5.86, 2.509, 21.483], [4.149, 5.343, 17.898], [7.612, 4.91, 23.5], [9.422, 2.503, 19.341], [5.914, 1.489, 17.734], [0.607, 2.463, 23.441], [9.361, 3.76, 23.075], [5.959, 7.932, 19.444], [5.866, 5.23, 21.681], [4.077, 1.413, 19.708], [7.614, 6.349, 21.971], [4.086, 6.88, 19.742], [7.298, 6.076, 16.149], [2.368, 9.008, 23.064], [0.618, 6.343, 21.968], [7.374, 0.018, 18.191], [2.22, 6.861, 17.708], [2.373, 7.755, 21.479], [7.606, 2.467, 23.444], [4.121, 7.716, 23.436], [9.365, 5.233, 21.688], [2.212, 7.968, 19.404], [4.114, 1.097, 21.963], [0.684, 5.267, 18.154], [0.557, 3.8, 19.579], [9.292, 0.831, 17.998], [0.723, 1.308, 19.754], [0.622, 7.714, 23.435], [7.691, 9.151, 19.6], [2.366, 5.227, 21.678], [9.365, 9.012, 23.068], [2.359, 1.53, 17.604], [9.655, 3.823, 17.498], [0.615, 10.154, 23.494], [6.203, 4.225, 15.512], [4.122, 0.37, 17.69], [4.339, 4.972, 15.941], [2.362, 10.479, 21.675], [0.613, 1.095, 21.968], [2.363, 3.759, 23.071], [0.761, 6.524, 19.855], [5.867, 7.758, 21.479], [10.398, 2.063, 15.66], [7.422, 8.787, 16.943], [4.3, 10.074, 15.814], [3.426, 5.425, 13.639], [7.911, 5.26, 18.059], [5.451, 2.816, 14.237], [9.637, 9.481, 11.021], [9.311, 7.875, 19.38], [7.854, 6.574, 12.118], [2.073, 3.108, 15.671], [0.551, 3.158, 11.844], [5.412, 9.662, 18.66], [9.603, 0.591, 14.195], [7.757, 2.991, 16.009]]}, "structure_after_r2SCAN": {"cell_angstrom": [10.5, 10.5, 29.0], "elements": "O O O O O O Si O O O O Si O Si O O O O O O Si Si O O O Si O O Si Si O O Si O O O Si Si O O O Si O Si O Si O O O O O Si Si Si O O Si Si O Si O Si O Si O O O Si O O O Si O O O Hf O O O Hf Hf Hf O O O Hf Hf O O O O O O O O O O O Hf O O Hf O Hf O Hf O O Hf Hf O O Hf O O Hf Hf Hf O O O O O Hf Hf Hf O O O O O O Hf O O O Hf Hf O O Hf Hf O O O O O Na In O Na In Na Na Na O Na O", "tags": "10001101011011010100010001101011110100110100101110011000110110110010001012112222121121221212222111111221211221212112211222212111121221121112221211111111111111", "positions_angstrom": [[0.784, 6.216, 14.323], [0.661, 9.747, 8.475], [6.392, 0.08, 6.21], [7.056, 6.276, 8.1], [10.196, 5.785, 17.768], [6.498, 4.646, 10.024], [3.548, 4.322, 8.722], [1.456, 9.309, 10.943], [1.014, 5.761, 5.852], [2.527, 7.994, 9.276], [4.927, 8.575, 13.308], [2.032, 4.522, 6.151], [5.443, 6.41, 11.781], [6.647, 9.28, 10.26], [0.21, 8.219, 6.357], [8.642, 2.032, 9.724], [8.786, 9.761, 7.2], [3.877, 5.276, 9.995], [6.623, 9.384, 8.625], [3.448, 2.837, 9.369], [7.683, 5.137, 9.031], [4.666, 7.862, 11.88], [4.848, 4.446, 7.753], [6.923, 8.059, 6.275], [3.56, 4.6, 5.499], [10.456, 5.677, 9.737], [5.04, 3.844, 11.979], [0.083, 6.417, 8.264], [1.976, 9.535, 9.379], [8.781, 2.547, 8.225], [9.362, 0.681, 11.844], [3.087, 7.4, 11.857], [1.924, 7.696, 10.794], [5.096, 8.85, 10.703], [0.452, 0.403, 6.097], [0.631, 4.308, 9.994], [10.4, 6.648, 6.654], [6.131, 1.59, 6.778], [0.582, 6.83, 10.81], [3.573, 7.148, 15.022], [1.228, 3.154, 5.702], [4.861, 8.134, 14.866], [7.602, 1.926, 7.337], [0.953, 1.858, 6.663], [1.861, 3.79, 13.553], [5.069, 4.354, 6.146], [8.822, 5.712, 10.066], [7.684, 8.287, 10.901], [7.407, 2.538, 11.93], [2.431, 1.623, 7.273], [10.278, 2.245, 7.717], [9.832, 2.548, 15.831], [8.118, 1.327, 11.107], [3.51, 1.493, 8.465], [5.62, 2.829, 5.826], [5.017, 1.381, 7.931], [0.89, 4.583, 14.511], [6.315, 3.231, 12.845], [8.871, 6.285, 6.167], [5.206, 5.051, 10.901], [1.181, 8.573, 16.452], [7.275, 6.494, 6.508], [6.987, 4.494, 13.647], [7.068, 6.831, 16.368], [2.263, 4.556, 7.763], [8.531, 4.134, 8.093], [6.893, 0.32, 10.744], [10.399, 9.663, 7.03], [6.222, 5.468, 5.754], [3.064, 0.186, 9.274], [6.206, 7.233, 15.069], [7.186, 9.444, 7.089], [3.016, 3.418, 17.888], [4.719, 9.346, 23.49], [3.327, 8.791, 18.448], [1.396, -0.714, 18.006], [9.956, 1.699, 21.489], [8.215, 6.906, 23.445], [8.221, 9.348, 23.493], [6.466, 2.947, 23.073], [6.524, 2.056, 19.329], [8.218, 0.288, 21.968], [1.603, 4.667, 16.028], [8.134, 0.534, 19.841], [4.717, 1.653, 23.44], [1.858, 6.828, 15.891], [4.722, 5.533, 21.967], [9.968, 9.669, 21.679], [6.042, 6.392, 17.615], [4.716, 4.096, 23.498], [1.068, 8.28, 19.304], [2.962, 1.693, 21.488], [1.222, 4.093, 23.503], [9.963, 6.947, 21.487], [6.47, 9.67, 21.676], [4.79, 3.167, 19.547], [6.527, 3.591, 17.788], [9.975, 3.844, 14.818], [3.014, 1.975, 19.372], [8.09, 5.759, 19.722], [8.401, 2.967, 19.436], [6.471, 8.198, 23.065], [6.464, 1.696, 21.485], [4.706, 4.604, 17.944], [8.216, 4.098, 23.502], [9.998, 1.709, 19.334], [6.509, 0.73, 17.749], [1.212, 1.651, 23.443], [9.965, 2.948, 23.077], [6.572, 7.156, 19.443], [6.47, 4.417, 21.683], [4.671, 0.626, 19.743], [8.218, 5.536, 21.973], [4.694, 6.063, 19.75], [7.813, 5.403, 16.125], [2.972, 8.195, 23.066], [1.222, 5.53, 21.97], [7.98, -0.753, 18.176], [2.799, 6.06, 17.712], [2.978, 6.942, 21.481], [8.211, 1.654, 23.446], [4.725, 6.904, 23.438], [9.97, 4.42, 21.69], [2.81, 7.137, 19.418], [4.718, 0.284, 21.965], [1.262, 4.452, 18.104], [1.121, 2.989, 19.537], [9.912, 0.064, 18.005], [1.307, 0.51, 19.805], [1.227, 6.901, 23.437], [8.328, 8.345, 19.546], [2.97, 4.415, 21.68], [9.969, 8.199, 23.07], [2.926, 0.733, 17.661], [10.194, 3.057, 17.435], [1.22, 9.342, 23.496], [6.674, 3.621, 15.473], [4.714, -0.399, 17.799], [4.849, 4.338, 15.99], [2.966, 9.667, 21.677], [1.217, 0.283, 21.97], [2.968, 2.946, 23.073], [1.347, 5.69, 19.85], [6.471, 6.945, 21.481], [10.845, 1.391, 15.471], [7.936, 8.1, 16.879], [4.811, 9.344, 15.932], [3.881, 4.888, 13.844], [8.491, 4.499, 17.977], [5.773, 2.39, 14.12], [9.664, 9.197, 10.711], [9.928, 7.048, 19.379], [7.861, 6.403, 12.146], [2.578, 2.32, 15.518], [0.913, 2.925, 11.609], [6.044, 8.923, 18.752], [10.108, 0.156, 13.809], [8.226, 2.361, 15.926]]}, "run_times": ["melt and quench of 2 cells with the learned potential PET-MAD, 64 runs (158 atoms): 2,750 to 7,012 s each on 4 vCPUs (AMD EPYC, Intel Xeon).", "r²SCAN relaxation, 126 runs (158 atoms): 117 to 786 s each on 16 vCPUs (AMD EPYC, Intel Xeon).", "HSE06 single point, 4 runs (158 atoms): 365 to 646 s each on 16 vCPUs (AMD EPYC)."]}